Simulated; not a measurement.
{"formula": "Yb2CoRhO6", "space_group": "C2/m", "property": "effective masses", "method": {"name": "r²SCAN+U without spin–orbit coupling or phonons, as the bare bands' conductivity masses, averaged over each edge's carriers at 300 K", "program": "The DFT code and BoltzTraP2 26.3.1"}, "notes": ["A carrier's mass is the harmonic mean over directions.", "The distance to the next band is the least at one k-point, among the states within 0.1 eV of the edge.", "Spin–orbit coupling on its heavy atoms can change the masses markedly.", "The moments are held in their order, which a real crystal may have lost at 300 K. Another order, even of nearly the same energy, can halve or double a heavy mass.", "Values are capped at 50 mₑ. A heavier mass is only rough, and the interpolation's noise can make it far too light.", "The magnetic cell is 4 times as large as the crystal's primitive cell. That folds the bands, so the next band can be the same one, brought from another wavevector.", "These masses can depend strongly on the U, and with the same U two codes differed by a quarter in one of our tests. Real carriers in such a crystal may hop as small polarons, which are left out.", "The remaining notes are on the crystal's structure and ground state.", "r²SCAN binds trivalent Yb too weakly, by about 0.6 eV for each Yb atom beyond its usual error, and divalent YbCl₂ by 0.4, in our tests against measurement. It also puts Yb's filled 4f levels too high, which narrows the gap of a compound of divalent Yb or closes it.", "Beside the open 4f shell of trivalent Ce, Eu or Yb, the gap in r²SCAN+U usually opens at the 4f levels, and was 4 to 8 times too narrow in our tests on five oxides.", "r²SCAN+U can choose the wrong magnetic order, or give one to a crystal that really has none."], "caution": "Some of these results are doubtful; see the notes after them.", "values": {"electron_mass_mₑ": "over 50", "electron_masses_by_direction_mₑ": {"at 12° from a": 33, "at 12° from the normal to the ab plane": "over 50", "along b": "over 50"}, "electron_density_of_states_mass_mₑ": 35, "effective_density_of_conduction_states_at_300_K_per_cm3": 5.2e+21, "distance_to_the_next_conduction_band_of_its_spin_eV": 0.0, "hole_mass_mₑ": 5.0, "hole_masses_by_direction_mₑ": {"at 6° from the normal to the bc plane": 2.6, "along b": 6.6, "at 6° from c": 14}, "hole_density_of_states_mass_mₑ": 8.0, "effective_density_of_valence_states_at_300_K_per_cm3": 5.7e+20, "distance_to_the_next_valence_band_of_its_spin_eV": 0.0}, "structure": {"cell": {"a": 9.208, "b": 5.219, "c": 5.392, "beta": 123.81}, "sites": [["Yb", "4i", 0.2515, 0, 0.775], ["Co", "2a", 0, 0, 0], ["Rh", "2d", 0, 0.5, 0.5], ["O", "4i", 0.241, 0, 0.3562], ["O", "8j", 0.0701, 0.2476, 0.8298]], "relaxed_in": "r²SCAN+U (U = 2.3 eV on Co)", "starting_structure": "a calculated one from the Alexandria database"}, "ground_state": {"method": "r²SCAN+U", "program": "dft", "energy_above_hull_meV_per_atom": 106, "magnetic_order": "antiferromagnetic"}, "notes_on_the_results": {"notes": ["Electrons: 33.1 mₑ at 12° from a, 100 at 12° from the normal to the ab plane and 450 along b, with a harmonic mean of 71. Their density-of-states mass, with all bands and valleys, is 35.2 mₑ. Two bands of one spin meet at the edge, to within 5 meV.", "The gap of these bands, 0.20 eV, is well under HSE06's, 2.47, so their edges may be other states than the real ones, or have other shapes."], "on_the_method": {"known_error": "We have no test on magnets or on bands as narrow as its electrons' and holes', whose masses depend strongly on the functional and the U, and whose real carriers often hop as small polarons."}}, "run_times": {"this_property": ["r²SCAN+U single point with band energies, with its SCF unconverged, 20 runs (40 atoms, 96 k-points, spin-polarised): from 4.7 min (bands at 132 k-points) to 11 min (bands at 42 k-points) on 16 vCPUs, summing to 2.6 h.", "r²SCAN+U single point with band energies, 9 runs (40 atoms, 96 k-points, spin-polarised): from 12 min (bands at 42 k-points) to 19 min (bands at 160 k-points) on 32 vCPUs, summing to 2.2 h.", "r²SCAN+U single point with band energies (40 atoms, 96 k-points, bands at 2 k-points, spin-polarised): 34 min on 16 vCPUs (AMD EPYC).", "BoltzTraP2, band interpolation and Boltzmann transport (40 atoms, 32 bands, 553 irreducible k-points): 9 s on 4 vCPUs (Intel Xeon).", "Together these used 122 vCPU-hours."]}}